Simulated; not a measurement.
{"formula": "K2NaCo(CN)6", "space_group": "P2_1/c", "property": "band gap under pressure", "method": {"name": "r²SCAN, from cells of slightly less and more volume with the shape and atoms relaxed, at 0 K", "program": "dft", "known_error": "In our tests of r²SCAN on nine mostly stiff crystals without moments, the gap's dE/d ln V was on average 1.0 eV from the measured one and its dE/dP 7 meV per GPa, though a soft crystal's error per GPa can be many times that."}, "notes": ["The remaining notes are on the crystal's structure and ground state.", "The gap in r²SCAN is typically 20 to 30% too narrow, by our tests.", "r²SCAN puts the magnetic metals Cr, Fe and Co too low in energy beside many of their compounds, so this crystal's energy above the hull may be too high."], "caution": "Some of these results are doubtful; see the notes after them.", "values": {"gap_slope_with_pressure_meV_per_GPa": 37.6, "gap_slope_with_log_volume_eV": -0.76, "least_direct_gap_slope_with_log_volume_eV": -0.83, "hydrostatic_bulk_modulus_GPa": 20.3}, "structure": {"cell": {"a": 6.997, "b": 7.516, "c": 12.257, "beta": 123.5}, "sites": [["K", "4e", 0.2159, 0.0819, 0.7454], ["Na", "2a", 0, 0, 0], ["Co", "2d", 0.5, 0, 0.5], ["C", "4e", 0.2429, 0.1314, 0.4616], ["C", "4e", 0.324, 0.7084, 0.9511], ["C", "4e", 0.4161, 0.0282, 0.3273], ["N", "4e", 0.0803, 0.2115, 0.4351], ["N", "4e", 0.2094, 0.6653, 0.4193], ["N", "4e", 0.3616, 0.0488, 0.2198]], "relaxed_in": "r²SCAN", "starting_structure": "a measured one from the Crystallography Open Database"}, "ground_state": {"method": "r²SCAN", "program": "dft", "energy_above_hull_meV_per_atom": 61, "band_gap_eV": 4.84, "magnetic_order": "none"}, "notes_on_the_results": {"notes": ["With 2% less and more volume (steps of 0.02 in ln V), and the shape and atoms relaxed, the pressure changes by +0.42 and −0.39 GPa, which is a bulk modulus of 20.3 GPa. Each 1% of volume changes a by 0.45%, b by 0.18% and c by 0.44%, and the angles too.", "The r²SCAN gap changes by +15 meV when squeezed and by −16 meV when stretched, so dE/d ln V is −0.76 eV and dE/dP is 37.6 meV per GPa.", "The least direct gap changes by +16 meV when squeezed and by −17 meV when stretched, so its dE/d ln V is −0.83 eV and its dE/dP is 40.9 meV per GPa.", "A slope of under 1 eV in the volume is within the method's error, so even its sign is unsure."]}, "run_times": {"this_property": ["r²SCAN relaxation in a fixed cell, 9 runs (32 atoms, 72 k-points): from 16 s (1 step) to 38 s (4 steps) on 16 vCPUs (AMD EPYC), summing to 4.0 min.", "r²SCAN single point with band energies, 3 runs (32 atoms, 24 k-points): from 12 s to 15 s (both of those: bands at 38 k-points) on 16 vCPUs (AMD EPYC), summing to 40 s.", "Together these used 75 vCPU-minutes."]}}